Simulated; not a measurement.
{"formula": "MgCuP", "space_group": "Pnma", "property": "point defect", "of": {"defect": "Cu on Mg's site"}, "method": {"name": "DD-RSH-CAM supercell at one k-point, with the atoms held where r²SCAN left them after a search in PBEsol, and corrected for its size", "program": "VASP 6.6.1, with our DFT code for the band gap and the permittivities, and pydefect 0.10.1 for the correction", "known_error": "This sort of defect wasn't checked systematically, but donors' levels deeper than 0.1 eV were 0.4 eV from measured ones on average, and anion vacancies' 0.2 eV."}, "notes": ["Charges from +1 to −3 were calculated, in a supercell of 48 atoms whose images lie 9.6 Å apart. There, at one mean-value k-point, away from Γ, VASP relaxed 13 defect structures with PBEsol, and then, with r²SCAN, the best at each charge that the defect held. A relaxation stops, often at its first step in the second functional, once it is predicted to gain under 4 meV more in the first or 8 meV in the second, and that gain is counted. One that runs out of steps may have up to 50 meV left. The size correction (after Kumagai and Oba) uses a static permittivity of 20 to 23 by axis.", "Where Cu has a partly filled d or f shell, its levels are less sure, since its structures and spins are r²SCAN's, and a hybrid too can misplace such a shell.", "Only the nearest neighbours are listed, so longer bonds may be left out.", "A shallow level's depth isn't the hybrid's own, since the model takes its mass and permittivity from the study in r²SCAN."], "caution": "Some of these results are doubtful; see the notes after them.", "structure": {"cell": {"a": 6.494, "b": 3.824, "c": 7.089}, "sites": [["Mg", "4c", 0.0311, 0.25, 0.1802], ["Cu", "4c", 0.1253, 0.25, 0.5615], ["P", "4c", 0.2537, 0.25, 0.8785]], "relaxed_in": "r²SCAN", "starting_structure": "a calculated one from the Materials Project"}, "values": {"host_band_gap_eV": 0.5, "stable_charges": [0, -1], "transition_levels": [{"charges": "0/-1", "above_valence_band_eV": 0.01, "below_conduction_band_eV": 0.49, "kind": "shallow acceptor"}]}, "ground_state": {"method": "r²SCAN", "program": "our DFT code", "energy_above_hull_meV_per_atom": 0, "magnetic_order": "none"}, "notes_on_the_results": {"notes": ["VASP then ran DD-RSH-CAM on two of the defect's structures and on the perfect cell, with the atoms held. Those are the states that were stable in r²SCAN or might become so, and the hybrid hasn't tested any other charge. The valence-band top is the perfect cell's highest level, moved by r²SCAN's step from its k-point to the true top, and the gap of 0.5 eV is DD-RSH-CAM's by our DFT code. DD-RSH-CAM's share of exact exchange falls from 100% at short range to 8% at long range, which is the inverse of the crystal's electronic permittivity, and is half way between at 0.4 Å. In our tests DD-RSH-CAM gives Cu₂O its measured gap, but makes those of CuCl, CuBr and CuI 0.5 to 0.8 eV too wide.", "As the Fermi level rises through the gap, the defect's charge goes from 0 to −1. (0/−1) is shallow: no deeper state of its hole was found, and a hydrogen-like model with a calculated band mass of 0.4 free-electron masses binds it by roughly 0.012 eV. No positive state was found to be stable in the gap.", "Counting from the valence-band top, the study from r²SCAN's energies, in HSE06's gap of 0.5 eV, has (0/−1) shallow, about 0.012 eV from the valence-band top by a hydrogen-like model.", "At a charge of −1, it has 4 P at 2.35 to 2.84 Å and 6 Cu at 2.78 to 3.20 Å, where Mg had 5 P at 2.58 to 2.75 Å and 6 Cu at 2.77 to 3.14 Å (of which 1 P is now 2.91 Å away), and lies 0.3 Å off the site.", "In DD-RSH-CAM some of the charge is in a band at a charge of 0, so that state is left out.", "These further numbers aren't settled. A state at a charge of 0 isn't counted, since some of the charge is in a band. If it is counted, then by DD-RSH-CAM's own states, at 0 and −1, (0/−1) lies 0.20 eV inside the valence band. The energy of so spread a hole depends on the cell. At its one k-point, the perfect crystal's highest filled level lies 0.46 eV below the valence-band top, and the hole gains up to 0.16 eV by exchange with itself.", "The remaining notes are on the crystal's structure and ground state.", "In r²SCAN, a gap as narrow as this crystal's is often half the real one, or less."]}, "run_times": {"this_property": ["Our DFT code, r²SCAN DFPT permittivity and Born charges with their ground state (12 atoms, 128 k-points, 432-point k-mesh for the density and further k-points of its own for the field's response): 1.7 min on 16 vCPUs (AMD EPYC).", "Our DFT code, RPA@r²SCAN dielectric matrix at one q-point with its ground state (12 atoms, 2 k-points, 734 empty bands, 150 eV screening cutoff): 17 s on 16 vCPUs (AMD EPYC).", "Our DFT code, DD-RSH-CAM single point (12 atoms, 108 k-points): 78 s on 16 vCPUs (AMD EPYC).", "Our DFT code, DD-RSH-CAM's screened stand-in single point with band energies (12 atoms, 108 k-points, bands at 3 k-points): 1.8 min on 16 vCPUs (AMD EPYC).", "Our DFT code, r²SCAN single point (12 atoms, 54 k-points): 8 s on 4 vCPUs (AMD EPYC).", "Our DFT code, HSE06 single point with band energies (12 atoms, 108 k-points, bands at 3 k-points): 89 s on 16 vCPUs (AMD EPYC).", "Our DFT code, r²SCAN single point with band energies (12 atoms, 108 k-points, bands at 4 k-points): 9 s on 4 vCPUs (AMD EPYC).", "Our DFT code, r²SCAN DFPT Γ-point phonons, permittivity and Born charges with their ground state (12 atoms, 128 k-points, 432-point k-mesh for the density and further k-points of its own for the field's response): 1.9 min on 16 vCPUs (AMD EPYC).", "pydefect, finite-size charge corrections, 13 runs: 2 to 3 s each on 4 vCPUs (AMD EPYC), summing to 35 s.", "Its runs, timed or not, include those on the perfect crystal, and the semilocal search for the defect's structures."]}}